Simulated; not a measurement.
{"material": "amorphous Al₆₅Si₃₅ oxynitride with 18% N", "nominal_atomic_percent": {"Al": 25.62, "N": 10.9, "O": 49.67, "Si": 13.8}, "how_its_cells_were_made": "The learned potential PET-MAD-S 1.6 cooled 6 melts of about 101 atoms (starting temperature 3900 to 4300 K) at 85 to 95 K/ps, with its pressure corrected to DFT's, to 45% of their starting temperature, and then to 300 K in a few ps. VASP, in r²SCAN+rVV10 without spin, then relaxed each glass's atoms and volume at 0 K. Springs kept the hot anions from pairing. So fast a quench leaves more disorder than a real glass has, and the composition may really crystallise or unmix.", "cell": "Number 6 of 6. One cell's values scatter about the glass's.", "atoms_in_the_cell": {"Al": 25, "N": 11, "O": 49, "Si": 14}, "structure": {"method": "A learned potential's quench, last relaxed in r²SCAN+rVV10 by our DFT code.", "cubic_cell_side_angstrom": 10.369, "positions_angstrom": {"Al": [[5.59, 6.15, 1.25], [1.51, 4.99, 4.07], [6.94, 10.28, 3.82], [1.71, 9.95, 1.19], [8.19, 4.13, 0.28], [4.81, 8.8, 2.87], [7.41, 7.74, 3.3], [5.08, 4.9, 5.56], [0.64, 7.78, 5.35], [0.3, 7.1, 1.98], [0.82, 10.03, 6.63], [3.37, 0.67, 5.9], [6.07, 2.12, 9.53], [8.21, 2.98, 7.49], [6.97, 2.68, 4.78], [1.15, 1.17, 4.17], [5.99, 8.77, 6.18], [6.02, 0.88, 6.72], [9.51, 5.29, 8.17], [3.89, 2.72, 3.69], [0.88, 7.18, 8.86], [9.84, 4.13, 5.63], [5.88, 9.4, 9.34], [2.09, 5.46, 6.9], [1.07, 2.33, 7.5]], "N": [[8.37, 9.37, 3.15], [0.14, 8.28, 7.1], [10.02, 4.69, 3.88], [2.51, 2.91, 8.43], [5.58, 0.58, 10.27], [7.07, 1.0, 5.23], [9.18, 6.94, 9.0], [0.57, 9.78, 4.74], [9.48, 3.33, 1.4], [2.03, 6.57, 5.33], [7.63, 7.83, 6.62]], "O": [[6.18, 8.67, 4.35], [4.36, 7.74, 6.38], [9.13, 5.64, 6.47], [3.45, 8.38, 3.84], [10.01, 2.09, 3.92], [6.87, 2.98, 0.57], [1.28, 4.21, 5.87], [5.3, 3.35, 4.69], [7.62, 6.33, 4.29], [3.03, 1.23, 4.16], [1.59, 1.35, 6.08], [6.45, 5.39, 6.47], [4.98, 2.26, 2.27], [9.31, 0.9, 0.09], [9.94, 3.17, 7.26], [0.25, 0.73, 8.0], [1.67, 6.01, 2.44], [0.67, 8.87, 2.14], [2.67, 3.84, 3.52], [4.83, 10.16, 5.81], [7.24, 5.7, 0.34], [6.91, 8.14, 10.06], [8.79, 9.5, 8.69], [8.43, 4.11, 8.92], [5.98, 7.57, 2.18], [6.3, 9.78, 7.68], [3.93, 6.43, 0.84], [6.98, 1.91, 8.01], [3.27, 1.73, 0.58], [1.28, 6.81, 0.25], [3.81, 4.61, 6.85], [0.9, 1.05, 1.96], [5.58, 10.36, 2.55], [3.47, 9.81, 1.54], [10.13, 7.48, 3.83], [7.55, 3.07, 3.12], [0.89, 2.37, 10.1], [8.09, 3.49, 5.81], [8.99, 7.14, 1.37], [4.52, 6.05, 4.44], [2.59, 9.62, 6.98], [5.05, 3.43, 8.99], [5.69, 4.72, 2.2], [4.42, 1.95, 6.85], [4.3, 8.71, 8.95], [2.5, 7.12, 8.03], [2.48, 4.31, 0.46], [0.94, 9.56, 9.96], [0.85, 5.46, 8.22]], "Si": [[8.1, 7.12, 10.37], [3.55, 7.21, 4.92], [7.67, 6.29, 5.9], [4.0, 3.24, 7.79], [2.45, 5.84, 0.97], [4.57, 0.72, 1.24], [9.42, 3.39, 3.09], [9.97, 9.13, 3.46], [3.46, 8.37, 7.67], [8.88, 8.18, 7.71], [10.29, 1.92, 0.93], [10.01, 10.33, 9.33], [6.25, 3.27, 2.07], [2.44, 2.85, 10.12]]}}, "density": {"method": "The volume that VASP's r²SCAN+rVV10 gave after the learned potential's quench.", "known_error": "It was 4% from the measured density (root mean square) in 45 oxide glasses and dense films.", "g_per_cm3": 2.99}, "thermal_conductivity": {"method": "Calculated by the harmonic theory of Allen and Feldman, in r²SCAN+rVV10 without spin, by our plane-wave PAW DFT code. That relaxed the cell's atoms again at its volume, to 0.003 eV/Å, and found its force constants by perturbation theory, at 500 eV and Γ. They were interpolated to 4×4×4 wavevectors, with the long-ranged forces of the Born charges. A mode's diffusivity sums its couplings to the others by the heat flux, and we gave that sum's delta function a Gaussian's standard deviation of 1.6 meV, which is four spacings of the lower half of the modes. The modes have Bose–Einstein statistics, and the structure is frozen at every temperature. Anharmonicity, the long free paths of sound waves, any electrons' heat and a film's interfaces are left out.", "known_error": "It usually reads low, and it failed its check on films. For about 55 bulk oxide glasses at room temperature, it gave a median 0.8 of the measured value, and 0.65 to 1.1 for eight in ten. About a quarter of those were measured as diffusivities, which we multiplied by our own heat capacities. For 19 oxide and nitride films the median was 0.8 too, but that range was 0.5 to 1.6, and it predicted the changes between one laboratory's films no better than assuming none. In–Zn and In–Ga–Zn oxides read 0.45 to 0.75, and no oxide of Hf or Zr could be checked. Other temperatures are nearly unchecked, and the cold values can be much lower still, as Si₃N₄'s was at 100 K.", "at_300_k_w_per_m_k": 1.24, "along_x_y_and_z_at_300_k_w_per_m_k": [1.31, 1.21, 1.22], "by_temperature_w_per_m_k": {"100 K": 0.491, "150 K": 0.765, "200 K": 0.973, "250 K": 1.13, "300 K": 1.24, "400 K": 1.4, "500 K": 1.49, "600 K": 1.54}}, "dielectric_response": {"method": "Perturbation theory in r²SCAN+rVV10 by our DFT code, on a shifted 2×2×2 mesh, with the ions' part from the harmonic modes at Γ. One soft mode can dominate that part in a cell.", "known_error": "These weren't themselves checked against measurements. In 356 oxide cells both constants were a median 2% above those of a method in VASP, whose static constant erred by about 25% against measured oxides. That one was 1.6 to 1.8 times too high for five of nine films with much La or Zr, and only 0.4 to 0.6 of the four highest measured constants, those of Nb₂O₅, SrTa₂O₆, LaLuO₃ and a bismuth borate.", "electronic_dielectric_constant": 2.95, "static_dielectric_constant": 9.81, "mean_born_charges_e": {"Al": 2.79, "N": -2.12, "O": -1.85, "Si": 3.18}}, "run_times": ["r²SCAN+rVV10 relaxation, perturbation theory with a field and Allen–Feldman sums in our DFT code (99 atoms): 332 s on 16 vCPUs (AMD EPYC)."]}